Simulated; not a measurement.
{"material": "amorphous SiO₂/largely crystalline HfO₂ with an oxide layer of 50% Ga and 50% Nb", "family": "dipole layers between amorphous silica and largely crystalline hafnia", "design": {"dopant": "Ga", "codopant": "Nb", "share": 50}, "added_cations_1e14_per_cm2": {"Ga": 3.63, "Nb": 3.63}, "method": "Learned potentials made this structure. NEP89 quenched the two films, and PET-MAD relaxed them, and then, with every mass set to 25 u, melted the middle of the stack at 5000 K, held it at 3200 K for 4.5 ps, cooled it to 1400 K in 9 ps and then to 100 K, and relaxed it. r²SCAN at 500 eV (PAW, Γ point, dipole correction) then relaxed it for up to 12 steps, towards 0.12 eV/Å. Atoms tagged 0 stayed where the potentials put them, and those tagged 2 moved as one body. The undoped stacks' and crystalline oxides' values were calculated beforehand in the DFT code, with the same PAW files. A threshold shift is the vacuum step of a blank, which is the same stack with a layer of HfO₂, less this stack's.", "check_against_measurements": "This method missed its check: for six elements, differences between mean shifts were 0.32 V off, where 0.25 was allowed and predicting no change gives 0.44. That supports a large change's direction, and not its size. The other quantities are unchecked. No measured shift was compared for Ga. No measured shift was compared for Nb.", "limits": "There is no silicon channel, gate metal or fixed charge, and the layer was put at the interface by hand. The potentials have no explicit long-range electrostatics. PET-MAD's energies favour large dipoles more than r²SCAN's do, so it probably exaggerates differences between layers. The slab's free faces can set its gap. The melt's height is fixed by an assumed volume for each oxide, which the added thickness mostly repeats.", "note": "This is one small glass. Its step scatters from glass to glass by 0.6 to 1.2 V, depending on the layer, so only the mean of many is a prediction. A state's shares are as the DFT code divides it among the atoms, and another division would give other shares.", "zero_of_the_shifts": "The blank only adds HfO₂ to HfO₂, which should shift nothing, yet its vacuum step lies 0.26 ± 0.05 V from that of the stack with no layer, for an unknown cause. So the zero of these shifts is unsure by about that much, and those from the blank were mostly more negative than the measured ones. This layer's mean shift is negative from the blank and positive from the stack with no layer, so the calculation doesn't show which way it moves a threshold.", "threshold_shift_of_all_cells_V": {"mean": -0.053, "standard_error": 0.07, "cells": 127, "mean_from_the_stack_with_no_layer": 0.209}, "r2SCAN": {"vacuum_step_hafnia_less_silica_eV": -1.643, "slab_gap_eV": 3.175, "highest_filled_state_shares": {"O": 0.96, "Si": 0.03, "Hf": 0.0, "Nb": 0.0, "Ga": 0.01}, "lowest_empty_state_shares": {"O": 0.3, "Si": 0.0, "Hf": 0.04, "Nb": 0.66, "Ga": 0.0}, "threshold_shift_V": -0.212, "largest_force_left_eV_per_angstrom": 0.106, "dopants": {"Ga": {"effective_coordination_number": 4.26, "oxygen_bond_angstrom": 1.886, "share_of_its_oxygens_on_Si": 0.25, "share_of_its_oxygens_on_Hf": 0.58}, "Nb": {"effective_coordination_number": 4.31, "oxygen_bond_angstrom": 1.899, "share_of_its_oxygens_on_Si": 0.24, "share_of_its_oxygens_on_Hf": 0.59}}, "Si_O_Si_bridges": 44, "oxygens_on_one_Si": 8, "O_O_bonds": 0}, "structure_from_the_learned_potentials": {"cell_angstrom": [10.5, 10.5, 29.0], "elements": "O O O O O O O O O O Si O O Si O Si O Si Si Si O O Si O Si Si O O O O O O O O O Si Si Si Si O O O O Si Si Si Si O O O O O O Si O Si Si Si O Si Si O O O Si O O O O O O O Hf O O Hf O O O Hf Hf O Hf O Hf Hf Hf Hf O Hf O O Hf O O O Hf Hf Hf O O O O O O O O O O O O Hf Hf O Hf Hf O O O Hf O O Hf O O O O O Hf O O O O O O Hf O O Hf O O O O Hf O O O Nb Ga O Ga O O O Nb O O Ga Ga O O O O O O Nb Nb O", "tags": "000000101001100110010111001110000001011111110011010100101011101010111111111211222211112211212122112222211112221211221211111121212122122122112222111111111111111111111111", "positions_angstrom": [[5.554, 1.892, 6.125], [6.562, 4.452, 5.617], [10.26, 9.547, 7.563], [0.335, 1.472, 8.681], [4.855, 10.169, 7.49], [3.696, 0.195, 5.149], [9.759, 6.439, 10.405], [0.95, 10.071, 5.236], [4.501, 6.997, 11.067], [6.982, 8.707, 7.591], [5.445, 3.518, 6.42], [3.026, 7.416, 13.287], [4.607, 0.922, 11.41], [2.313, 3.588, 6.053], [0.058, 5.784, 7.828], [4.682, 6.46, 9.58], [2.584, 5.336, 11.982], [0.138, 5.9, 6.214], [1.889, 1.726, 8.285], [1.981, 6.101, 13.234], [4.656, 7.613, 8.395], [1.52, 7.24, 9.688], [3.888, 8.08, 12.045], [7.92, 3.95, 9.776], [2.177, 0.62, 5.609], [10.296, 10.442, 8.891], [6.453, 3.992, 12.028], [3.042, 8.999, 11.011], [8.483, 2.285, 11.525], [8.821, 9.131, 5.532], [3.919, 3.954, 5.962], [5.776, 3.847, 8.009], [0.394, 7.495, 5.864], [2.238, 0.575, 7.218], [6.264, 9.827, 5.349], [5.614, 10.168, 11.356], [7.304, 8.705, 5.977], [3.138, 1.576, 11.056], [0.465, 6.004, 9.4], [0.402, 6.279, 12.958], [8.933, 0.153, 9.789], [6.139, 5.8, 9.708], [4.476, 4.093, 13.767], [2.66, 4.574, 10.573], [7.601, 5.665, 6.06], [6.919, 4.729, 8.813], [8.565, 0.699, 11.288], [5.126, 9.058, 12.51], [7.612, 5.646, 7.682], [3.571, 5.295, 9.426], [9.173, 5.46, 5.613], [9.564, 0.126, 12.416], [2.057, 3.175, 7.601], [10.387, 9.056, 6.02], [0.962, 9.785, 9.73], [5.102, 0.3, 6.006], [5.888, 4.745, 13.347], [5.566, 8.991, 8.355], [1.154, 4.622, 9.938], [1.516, 8.593, 10.603], [7.945, 3.799, 11.403], [7.103, 7.134, 5.522], [1.882, 3.786, 16.634], [1.957, 2.213, 5.187], [9.538, 6.368, 12.043], [1.336, 4.87, 5.703], [5.75, 9.506, 9.882], [8.661, 7.6, 12.587], [3.287, 3.187, 11.057], [0.794, 8.66, 12.028], [2.884, 1.351, 9.476], [7.145, 0.024, 11.798], [4.909, 2.563, 18.161], [5.582, 6.275, 16.031], [6.985, 9.438, 17.838], [1.38, 7.212, 22.318], [7.424, 6.432, 17.864], [8.388, 6.97, 20.176], [8.379, 5.846, 23.794], [10.13, 4.547, 23.423], [4.882, 1.963, 22.322], [4.882, 5.843, 23.791], [10.217, 5.614, 19.732], [8.378, 9.642, 19.99], [8.668, 9.273, 13.754], [8.474, 8.24, 18.495], [6.628, 9.796, 23.42], [6.632, 4.55, 23.421], [2.509, 9.934, 14.223], [6.576, 0.16, 19.695], [6.628, 8.323, 22.029], [1.317, 1.686, 20.204], [1.379, 1.961, 22.323], [1.371, 7.056, 20.164], [1.378, 8.652, 23.844], [8.378, 0.594, 23.798], [0.802, 5.568, 16.522], [10.166, 0.322, 19.694], [10.128, 9.797, 23.422], [3.131, 3.072, 22.037], [10.13, 3.073, 22.035], [8.377, 8.652, 23.841], [4.883, 3.403, 23.848], [2.29, 6.366, 17.914], [10.072, 9.443, 18.094], [4.893, 6.535, 20.04], [8.526, 4.375, 19.851], [4.876, 0.594, 23.793], [10.13, 8.323, 22.031], [3.13, 8.324, 22.031], [7.513, 10.357, 14.899], [8.379, 7.211, 22.316], [3.033, 5.704, 19.698], [1.518, 9.689, 19.663], [4.879, 7.211, 22.317], [3.131, 4.547, 23.424], [2.354, 9.606, 16.917], [1.38, 5.842, 23.792], [6.895, 1.613, 18.238], [6.703, 5.671, 19.681], [10.418, 4.38, 18.058], [1.352, 4.454, 20.109], [1.304, 8.236, 18.203], [8.389, 1.681, 20.228], [8.381, 3.404, 23.848], [10.023, 1.867, 18.31], [10.127, 5.794, 21.836], [4.929, 1.668, 20.134], [8.38, 1.96, 22.323], [3.471, 3.938, 18.92], [1.379, 3.401, 23.851], [3.122, 0.545, 21.837], [6.208, 3.944, 18.978], [3.13, 5.796, 21.837], [10.125, 0.545, 21.838], [3.221, 0.298, 19.77], [4.879, 8.651, 23.844], [6.627, 0.545, 21.837], [1.541, 3.056, 18.624], [4.829, 9.666, 19.64], [1.377, 0.592, 23.796], [6.631, 5.795, 21.834], [6.632, 3.074, 22.034], [3.128, 9.798, 23.422], [4.668, 3.665, 16.471], [9.421, 5.606, 15.707], [2.069, 5.317, 14.676], [7.659, 5.393, 16.115], [6.377, 10.257, 16.288], [7.901, 3.754, 16.964], [1.412, 9.042, 15.355], [10.141, 6.929, 18.173], [1.923, 1.124, 11.993], [0.934, 7.527, 16.11], [5.766, 7.533, 14.793], [4.986, 0.884, 16.712], [4.955, 9.147, 15.45], [3.549, 0.119, 15.739], [1.078, 10.295, 12.904], [7.021, 4.593, 14.522], [10.433, 9.692, 14.508], [5.677, 6.371, 13.261], [7.578, 7.683, 15.065], [3.055, 1.854, 15.024], [3.006, 1.573, 18.227], [8.379, 2.896, 18.629], [3.335, 3.611, 15.25], [8.865, 4.876, 12.17]]}, "structure_after_r2SCAN": {"cell_angstrom": [10.5, 10.5, 29.0], "elements": "O O O O O O O O O O Si O O Si O Si O Si Si Si O O Si O Si Si O O O O O O O O O Si Si Si Si O O O O Si Si Si Si O O O O O O Si O Si Si Si O Si Si O O O Si O O O O O O O Hf O O Hf O O O Hf Hf O Hf O Hf Hf Hf Hf O Hf O O Hf O O O Hf Hf Hf O O O O O O O O O O O O Hf Hf O Hf Hf O O O Hf O O Hf O O O O O Hf O O O O O O Hf O O Hf O O O O Hf O O O Nb Ga O Ga O O O Nb O O Ga Ga O O O O O O Nb Nb O", "tags": "000000101001100110010111001110000001011111110011010100101011101010111111111211222211112211212122112222211112221211221211111121212122122122112222111111111111111111111111", "positions_angstrom": [[5.554, 1.892, 6.125], [6.562, 4.452, 5.617], [10.26, 9.547, 7.563], [0.335, 1.472, 8.681], [4.855, 10.169, 7.49], [3.696, 0.195, 5.149], [9.797, 6.37, 10.394], [0.95, 10.071, 5.236], [4.498, 6.984, 11.054], [6.982, 8.707, 7.591], [5.445, 3.518, 6.42], [3.045, 7.337, 13.282], [4.655, 0.885, 11.389], [2.313, 3.588, 6.053], [0.058, 5.784, 7.828], [4.702, 6.454, 9.571], [2.648, 5.292, 11.929], [0.138, 5.9, 6.214], [1.889, 1.726, 8.285], [2.039, 5.997, 13.205], [4.656, 7.613, 8.395], [1.542, 7.213, 9.663], [3.884, 8.049, 12.046], [7.945, 3.924, 9.731], [2.177, 0.62, 5.609], [10.296, 10.442, 8.891], [6.492, 3.93, 11.954], [3.031, 8.975, 11.023], [8.493, 2.216, 11.49], [8.821, 9.131, 5.532], [3.919, 3.954, 5.962], [5.776, 3.847, 8.009], [0.394, 7.495, 5.864], [2.238, 0.575, 7.218], [6.264, 9.827, 5.349], [5.65, 10.117, 11.363], [7.304, 8.705, 5.977], [3.181, 1.534, 11.038], [0.501, 5.967, 9.384], [0.459, 6.178, 12.937], [8.933, 0.114, 9.782], [6.165, 5.806, 9.721], [4.546, 3.975, 13.7], [2.71, 4.529, 10.524], [7.601, 5.665, 6.06], [6.919, 4.729, 8.813], [8.593, 0.634, 11.29], [5.135, 9.015, 12.5], [7.612, 5.646, 7.682], [3.615, 5.271, 9.39], [9.173, 5.46, 5.613], [9.632, 0.088, 12.4], [2.057, 3.175, 7.601], [10.387, 9.056, 6.02], [0.953, 9.769, 9.74], [5.102, 0.3, 6.006], [5.946, 4.65, 13.291], [5.566, 8.991, 8.355], [1.2, 4.581, 9.904], [1.515, 8.559, 10.582], [7.987, 3.733, 11.347], [7.103, 7.134, 5.522], [2.009, 3.594, 16.56], [1.957, 2.213, 5.187], [9.594, 6.261, 12.024], [1.336, 4.87, 5.703], [5.781, 9.482, 9.881], [8.693, 7.473, 12.564], [3.338, 3.145, 11.018], [0.788, 8.592, 12.008], [2.883, 1.315, 9.465], [7.192, -0.065, 11.817], [5.089, 2.381, 18.067], [5.694, 6.127, 16.01], [7.165, 9.242, 17.758], [1.578, 6.964, 22.228], [7.586, 6.241, 17.782], [8.583, 6.75, 20.085], [8.577, 5.599, 23.704], [10.328, 4.299, 23.333], [5.08, 1.715, 22.231], [5.08, 5.596, 23.7], [10.394, 5.404, 19.647], [8.562, 9.422, 19.906], [8.762, 9.164, 13.684], [8.652, 8.038, 18.404], [6.826, 9.548, 23.33], [6.83, 4.303, 23.331], [2.571, 9.834, 14.159], [6.767, -0.036, 19.596], [6.826, 8.075, 21.938], [1.501, 1.464, 20.119], [1.577, 1.713, 22.232], [1.554, 6.835, 20.076], [1.576, 8.404, 23.753], [8.576, 0.346, 23.708], [0.927, 5.384, 16.444], [10.352, 0.109, 19.602], [10.326, 9.55, 23.331], [3.329, 2.825, 21.947], [10.328, 2.825, 21.945], [8.575, 8.405, 23.75], [5.081, 3.156, 23.757], [2.448, 6.148, 17.824], [10.254, 9.233, 18.013], [5.078, 6.315, 19.97], [8.701, 4.158, 19.778], [5.074, 0.346, 23.703], [10.328, 8.075, 21.941], [3.328, 8.076, 21.941], [7.611, 10.218, 14.841], [8.577, 6.963, 22.226], [3.213, 5.49, 19.598], [1.719, 9.472, 19.569], [5.077, 6.964, 22.226], [3.329, 4.299, 23.333], [2.508, 9.405, 16.832], [1.578, 5.595, 23.701], [7.105, 1.421, 18.138], [6.881, 5.462, 19.596], [10.549, 4.156, 17.989], [1.534, 4.246, 20.013], [1.489, 8.032, 18.106], [8.588, 1.465, 20.13], [8.579, 3.156, 23.758], [10.21, 1.648, 18.22], [10.325, 5.547, 21.745], [5.123, 1.455, 20.037], [8.578, 1.713, 22.233], [3.646, 3.725, 18.841], [1.577, 3.153, 23.76], [3.32, 0.298, 21.746], [6.389, 3.744, 18.903], [3.328, 5.548, 21.747], [10.323, 0.297, 21.748], [3.412, 0.095, 19.672], [5.077, 8.404, 23.754], [6.825, 0.298, 21.747], [1.716, 2.847, 18.54], [5.02, 9.468, 19.529], [1.575, 0.345, 23.705], [6.829, 5.548, 21.743], [6.83, 2.826, 21.944], [3.326, 9.551, 23.331], [4.816, 3.513, 16.398], [9.545, 5.433, 15.625], [2.155, 5.149, 14.61], [7.786, 5.218, 16.036], [6.516, 10.097, 16.247], [8.056, 3.573, 16.881], [1.508, 8.889, 15.277], [10.32, 6.719, 18.081], [1.975, 1.091, 11.998], [1.096, 7.347, 16.026], [5.88, 7.393, 14.781], [5.136, 0.714, 16.684], [5.063, 9.01, 15.419], [3.688, -0.054, 15.681], [1.141, 10.223, 12.866], [7.096, 4.463, 14.449], [10.501, 9.54, 14.49], [5.733, 6.271, 13.226], [7.696, 7.534, 15.046], [3.26, 1.679, 14.978], [3.174, 1.376, 18.142], [8.587, 2.712, 18.527], [3.463, 3.444, 15.197], [8.933, 4.766, 12.139]]}, "run_times": ["melt and quench of 2 cells with the learned potential PET-MAD, 64 runs (168 atoms): 3,096 to 5,842 s each on 4 vCPUs (AMD EPYC, Intel Xeon).", "r²SCAN relaxation, 127 runs (168 atoms): 116 to 860 s each on 16 vCPUs (AMD EPYC, Intel Xeon).", "HSE06 single point, 4 runs (168 atoms): 423 to 811 s each on 16 vCPUs (AMD EPYC, Intel Xeon)."]}